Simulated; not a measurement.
{"material": "Y2Pd2In", "space_group": "P4/mbm (127)", "method": "Plane-wave PAW DFT in our DFT code, on a perfect, fully ordered crystal, which may really be disordered, or stable only at another pressure or temperature. The main method, r²SCAN, relaxed it at 0 K within its space group, and searched its primitive cell for a lower electronic or magnetic state. Its Fermi surface is in r²SCAN, PBEsol, LAK (the meta-GGA of Lebeda, Aschebrock and Kümmel), HSE06 and r²SCAN with spin–orbit coupling, all from that structure and any moments, with no further search. Spin–orbit coupling is left out unless it's named. The interpolated bands were cut into sheets at a row of energies, for a thermal mean at 295 K, and Chambers's formula was summed over the electrons' semiclassical orbits on them, without magnetic breakdown. Except in any section on phonons, the scattering isn't calculated. Every state is assumed to have either the same mean free path λ or the same relaxation time, whose size then cancels from the weak-field Hall coefficient. In PBEsol and r²SCAN with spin–orbit coupling the sheets are the program's coarser ones, since the run with the usual ones failed. The Hall tensors for assumed scattering in PBEsol and r²SCAN with spin–orbit coupling, at 295 K, and any bands' parts of them, come instead from further runs, in which our own code summed the weak-field limit of Chambers's formula over the sheets' triangles, with no orbits. Those sheets were cut at the usual accuracy.", "definitions": "The Hall tensor R is that of E = (R B) × J, and is negative for electrons. Its mean is a third of its trace. The Hall density is 1/|eR|, from that mean, and counts the carriers only for a single round pocket. ρλ is the resistivity times an equal path, and its mean is that of the mean conductivity. The Hall mobility is the size of the mean R over the mean resistivity, so in an anisotropic metal it mixes directions. It's left out where the anisotropy is extreme, or puts it above the mobility for every choice of axes. The ballistic conductance is per area of the named plane. x lies along a, y in the plane of a and b, and z at right angles to both.", "tests": "Our tests, as shares of a Hall tensor's largest component (or of 0.5e-10 m³/C, if that is more), for assumed scattering: in the main method, finer meshes and sheets moved about 4,000 metals' tensors at 0 K by a median 0.3%, about one in 100 by over 10%, and the worst by 56%. Our own sum over the triangles stands in for the orbits where the usual sheets failed, where ρλ differs over tenfold between directions, or where the tensors at 0 and 295 K lie very far apart. In PBEsol, VASP with BoltzTraP2 repeated 131 cells of up to 8 atoms within a median 2.5% for equal paths and 5% for equal times, though a tenth were over about 20% off, and the worst 73%. The finer settings moved the mean transverse magnetoresistance at 100 T nm by a median 0.3% of itself and up to 20%, where it's over 0.001%. HSE06's k-mesh is twice as coarse as the others', and neither it nor the phonons' meshes were tested.", "lab_check": "Our Hall coefficients missed their lab check, which was fixed beforehand for equal paths. In 15 nonmagnetic compounds at room temperature, two of them silicides and none an aluminide, the main method's differed from the measured ones by a median 59%, with one sign wrong, and 5 of 14 elements' signs were wrong too. For equal times the compounds' differed by 57%, with no sign wrong. With the phonons' own scattering they differed by 39%, with no sign wrong, in the 14 that gave a value. Most of the measurements are of films or were read off figures, and three doubtful ones were left out. Other studies of three of our worst misses, which we looked for only afterwards, differ from those used by up to tenfold and lie nearer to ours, so these figures may overstate our errors up to twofold.", "series": ["Crystals in P4/mbm with 2 In, 4 Pd and 4 X in the primitive cell: Hall coefficients", "Crystals in P4/mbm with 2 In, 4 Y and 4 X in the primitive cell: Hall coefficients"], "doubts": ["Some of these results are doubtful; see the notes after them."], "with_the_phonons'_scattering": "Its phonons weren't calculated, so its stability is unchecked too.", "Hall_coefficient_at_295_K_for_assumed_scattering_1e-10_m3_C": {"r²SCAN": {"equal_mean_free_paths": {"field along a": 2.04, "field along c": -5.78, "mean": -0.563}, "equal_relaxation_times": {"field along a": -0.348, "field along c": -5.04, "mean": -1.91}}, "PBEsol": {"equal_mean_free_paths": {"field along a": 1.61, "field along c": -3.96, "mean": -0.246}, "equal_relaxation_times": {"field along a": -0.287, "field along c": -3.03, "mean": -1.2}}, "LAK": {"equal_mean_free_paths": {"field along a": 1.95, "field along c": -7.55, "mean": -1.22}, "equal_relaxation_times": {"field along a": -0.105, "field along c": -8.32, "mean": -2.84}}, "HSE06": {"equal_mean_free_paths": {"field along a": 2.65, "field along c": -8.39, "mean": -1.03}, "equal_relaxation_times": {"field along a": -0.196, "field along c": -12.6, "mean": -4.34}}, "r²SCAN with spin–orbit coupling": {"equal_mean_free_paths": {"field along a": 2.03, "field along c": -6.74, "mean": -0.894}, "equal_relaxation_times": {"field along a": -0.266, "field along c": -5.28, "mean": -1.94}}}, "its_mean_for_equal_paths": {"sign": "All 5 methods with a value have it negative, though they share that assumption.", "range_across_methods_1e-10_m3_C": 0.974, "as_percent_of_their_mean_size": 120.0}, "from_that_mean": {"LAK": {"sign": "as of electrons", "Hall_density_1e22_per_cm3": 5.13, "Hall_density_per_atom": 1.13, "Hall_mobility_for_each_nm_of_path_cm2_V_s": 0.577}, "HSE06": {"sign": "as of electrons", "Hall_density_1e22_per_cm3": 6.06, "Hall_density_per_atom": 1.33, "Hall_mobility_for_each_nm_of_path_cm2_V_s": 0.451}, "r²SCAN with spin–orbit coupling": {"sign": "as of electrons", "Hall_density_1e22_per_cm3": 6.98, "Hall_density_per_atom": 1.54, "Hall_mobility_for_each_nm_of_path_cm2_V_s": 0.457}}, "by_band_in_r²SCAN_for_equal_paths": {"about": "The bands near the Fermi level, upwards in energy, but for those with next to no part. Two that a screw axis sticks together on a face of the zone count as one.", "bands": [{"percent_of_the_conductivity": 18.9, "part_of_the_mean_Hall_coefficient_1e-10_m3_C": 4.35}, {"percent_of_the_conductivity": 60.9, "part_of_the_mean_Hall_coefficient_1e-10_m3_C": -0.672}, {"percent_of_the_conductivity": 19.8, "part_of_the_mean_Hall_coefficient_1e-10_m3_C": -4.09}, {"percent_of_the_conductivity": 0.4, "part_of_the_mean_Hall_coefficient_1e-10_m3_C": -0.145}]}, "magnetoresistance": {"about": "The rise of the resistivity in a field, in % and to no finer than 0.001, for equal paths. It depends only on the field times the path. A mean is over fields and currents along x, y and z. These values have no lab check.", "transverse_mean": {"r²SCAN": {"100 T nm": 3.7, "1000 T nm": 79.0}, "PBEsol": {"100 T nm": 3.5, "1000 T nm": 77.0}, "LAK": {"100 T nm": 3.8, "1000 T nm": 77.0}, "HSE06": {"100 T nm": 4.0, "1000 T nm": 78.0}, "r²SCAN with spin–orbit coupling": {"100 T nm": 4.4, "1000 T nm": 92.0}}, "longitudinal_mean": {"r²SCAN": {"100 T nm": 0.95, "1000 T nm": 12.0}, "PBEsol": {"100 T nm": 0.83, "1000 T nm": 11.0}, "LAK": {"100 T nm": 1.0, "1000 T nm": 14.0}, "HSE06": {"100 T nm": 1.2, "1000 T nm": 15.0}, "r²SCAN with spin–orbit coupling": {"100 T nm": 0.9, "1000 T nm": 10.0}}, "in_r²SCAN_at_100_T_nm": {"field along x": {"current along x": 1.3, "current along y": 3.8, "current along z": 1.9}, "field along y": {"current along x": 3.8, "current along y": 1.3, "current along z": 1.9}, "field along z": {"current along x": 5.3, "current along y": 5.3, "current along z": 0.22}}}, "Fermi_surface": {"r²SCAN": {"rho_lambda_1e-16_ohm_m2": {"along a": 22.4, "along c": 14.8, "mean": 19.1}, "mean_speed_1e5_m_s": 5.05, "ballistic_conductance_1e15_S_m2": {"(001)": 0.42, "(100)": 0.334, "(110)": 0.337, "(101)": 0.434, "(111)": 0.436}}, "PBEsol": {"rho_lambda_1e-16_ohm_m2": {"along a": 19.8, "along c": 14.6, "mean": 17.7}, "mean_speed_1e5_m_s": 4.84, "ballistic_conductance_1e15_S_m2": {"(001)": 0.432, "(100)": 0.371, "(110)": 0.375, "(101)": 0.454, "(111)": 0.461}}, "LAK": {"rho_lambda_1e-16_ohm_m2": {"along a": 25.4, "along c": 15.7, "mean": 21.1}, "mean_speed_1e5_m_s": 4.81, "ballistic_conductance_1e15_S_m2": {"(001)": 0.398, "(100)": 0.301, "(110)": 0.3, "(101)": 0.403, "(111)": 0.4}}, "HSE06": {"rho_lambda_1e-16_ohm_m2": {"along a": 29.7, "along c": 15.6, "mean": 22.9}, "mean_speed_1e5_m_s": 5.5, "ballistic_conductance_1e15_S_m2": {"(001)": 0.386, "(100)": 0.264, "(110)": 0.258, "(101)": 0.389, "(111)": 0.383}}, "r²SCAN with spin–orbit coupling": {"rho_lambda_1e-16_ohm_m2": {"along a": 23.3, "along c": 14.7, "mean": 19.5}, "mean_speed_1e5_m_s": 4.9, "ballistic_conductance_1e15_S_m2": {"(001)": 0.419, "(100)": 0.322, "(110)": 0.323, "(101)": 0.43, "(111)": 0.431}}}, "at_0_K": {"Hall_coefficient_1e-10_m3_C": {"r²SCAN": {"equal_mean_free_paths": {"field along a": 4.75, "field along c": -6.31, "mean": 1.06}, "equal_relaxation_times": {"field along a": 0.406, "field along c": -5.39, "mean": -1.53}}}, "largest_change_of_a_component_with_finer_meshes_and_sheets_in_r²SCAN": {"equal_mean_free_paths": {"1e-10_m3_C": 0.008, "percent_of_the_largest_component": 0.1}, "equal_relaxation_times": {"1e-10_m3_C": 0.023, "percent_of_the_largest_component": 0.4}}}, "copper_calculated_likewise": {"Hall_coefficient_at_295_K_1e-10_m3_C": {"with_the_phonons'_scattering": {"r²SCAN": -0.399, "PBEsol": -0.389, "RPBE": -0.477}, "equal_mean_free_paths": {"r²SCAN": -0.357, "PBEsol": -0.358, "LAK": -0.35, "HSE06": -0.375}, "equal_relaxation_times": {"r²SCAN": -0.452, "PBEsol": -0.453, "LAK": -0.444, "HSE06": -0.472}}, "transverse_magnetoresistance_at_100_T_nm_percent": {"r²SCAN": 0.027, "PBEsol": 0.027, "LAK": 0.027, "HSE06": 0.028}}, "structure_in_r²SCAN": {"conventional_cell": {"lengths_A": [7.7136, 7.7136, 3.6956], "angles_deg": [90.0, 90.0, 90.0]}, "primitive_vectors_A": [[7.7136, 0.0, 0.0], [0.0, 7.7136, 0.0], [0.0, 0.0, 3.6956]], "fractional_sites": [["Y", 0.1748, 0.6748, 0.0], ["Y", 0.8252, 0.3252, 0.0], ["Y", 0.3252, 0.1748, 0.0], ["Y", 0.6748, 0.8252, 0.0], ["Pd", 0.3728, 0.8728, 0.5], ["Pd", 0.6272, 0.1272, 0.5], ["Pd", 0.1272, 0.3728, 0.5], ["Pd", 0.8728, 0.6272, 0.5], ["In", 0.0, 0.0, 0.5], ["In", 0.5, 0.5, 0.5]]}, "notes_on_the_results": {"doubts": ["In HSE06 the program warned of a possible lower state, with a gap or unpaired spins, though true metals can get that warning too. None was searched for.", "For a field along at least one axis, the Hall coefficient's sign depends on the scattering.", "In r²SCAN its bands' parts of the mean Hall coefficient for equal paths nearly cancel, so unequal scattering could change even its sign."]}, "run_times": ["r²SCAN relaxation of the crystal, with a search for lower electronic states, in our DFT code (10 atoms): 183 s on 32 vCPUs (Intel Xeon).", "r²SCAN Fermi sheets at 295 K, with their orbits in a magnetic field, in our DFT code (10 atoms): 698 s on 16 vCPUs (Intel Xeon).", "r²SCAN Fermi sheets at 0 K, with their orbits in a magnetic field, in our DFT code, 2 runs (10 atoms): 41 to 74 s each on 16 vCPUs (Intel Xeon).", "PBEsol Fermi sheets at 295 K, with their orbits in a magnetic field, in our DFT code, in which at least one calculation stopped for want of memory: 94 s on 16 vCPUs (Intel Xeon).", "PBEsol Fermi sheets at 295 K, with their orbits in a magnetic field, in our DFT code (10 atoms): 31 s on 16 vCPUs (AMD EPYC).", "LAK Fermi sheets at 295 K, with their orbits in a magnetic field, in our DFT code (10 atoms): 415 s on 16 vCPUs (Intel Xeon).", "HSE06 Fermi sheets at 295 K, with their orbits in a magnetic field, in our DFT code (10 atoms): 225 s on 16 vCPUs (AMD EPYC).", "r²SCAN with spin–orbit coupling Fermi sheets at 295 K, with their orbits in a magnetic field, in our DFT code, in which at least one calculation stopped for want of memory: 231 s on 16 vCPUs (Intel Xeon).", "r²SCAN with spin–orbit coupling Fermi sheets at 295 K, with their orbits in a magnetic field, in our DFT code (10 atoms): 104 s on 16 vCPUs (Intel Xeon).", "PBEsol Fermi sheets at 295 K, for the sum over their triangles, in our DFT code, 2 runs (10 atoms): 34 to 141 s each on 16 vCPUs (AMD EPYC).", "r²SCAN with spin–orbit coupling Fermi sheets at 295 K, for the sum over their triangles, in our DFT code, 2 runs (10 atoms): 132 to 678 s each on 16 vCPUs (AMD EPYC, Intel Xeon)."]}